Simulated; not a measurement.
{"formula": "Y3RhIr2ZnSn2", "space_group": "Amm2", "property": "electric field gradients and quadrupole couplings", "method": {"name": "r²SCAN", "program": "dft", "known_error": "These runs use's own PAW data, which differ from the ground state's."}, "notes": ["The gradients are for atoms at rest. Vzz is the tensor's principal value of largest size. A coupling is the size of eQVzz/h, for the isotope's tabulated quadrupole moment Q (Stone, IAEA, INDC(NDS)-0833, 2021). A site's number counts its element's sites in the structure's order.", "Spin–orbit coupling is left out, which can move the gradients at and beside Ir and Sn. In our tests it moved some heavy elements' by next to nothing, and Bi's in Bi₂Se₃ by over half.", "At Y1, Y2, Rh, Zn and Sn, a coarser mesh of k-points may change the gradient by up to a quarter, or by 0.04 × 10²¹ V/m² where it is small."], "structure": {"cell": {"a": 3.858, "b": 12.779, "c": 7.437}, "sites": [["Y", "2a", 0, 0, 0], ["Y", "4d", 0, 0.2, 0.3738], ["Rh", "2a", 0, 0, 0.5753], ["Ir", "4e", 0.5, 0.1673, 0.0767], ["Zn", "2b", 0.5, 0, 0.319], ["Sn", "4e", 0.5, 0.1264, 0.7073]], "relaxed_in": "r²SCAN", "starting_structure": "a calculated one from the Open Quantum Materials Database"}, "values": {"sites": {"Y1": {"Vzz_1e21_V_per_m2": -5.32, "asymmetry": 0.63}, "Y2": {"Vzz_1e21_V_per_m2": 2.88, "asymmetry": 0.49}, "Rh": {"Vzz_1e21_V_per_m2": 5.72, "asymmetry": 0.28}, "Ir": {"Vzz_1e21_V_per_m2": 34.1, "asymmetry": 0.53, "Vzz_axis": "along a", "isotope": "191Ir", "quadrupole_coupling_size_MHz": 673, "highest_NQR_line_MHz": 352}, "Zn": {"Vzz_1e21_V_per_m2": -1.61, "asymmetry": 0.49, "isotope": "67Zn", "quadrupole_coupling_size_MHz": 4.75, "highest_NQR_line_MHz": 1.37}, "Sn": {"Vzz_1e21_V_per_m2": -3.11, "asymmetry": 0.15}}}, "ground_state": {"method": "r²SCAN", "program": "dft", "energy_above_hull_meV_per_atom": 34, "magnetic_order": "none"}, "notes_on_the_results": {"notes": ["By Löwdin's projections in the DFT code, Ir's d orbitals hold 8.27 electrons, and dxy + dx²−y² − (dxz + dyz)/2 − dz² is −0.02, with z along the axis of Vzz. These counts move charge from anions to cations, so they compare only between sites with like neighbours, and to about 0.03 electron. A positive imbalance makes Vzz more positive, but uneven p orbitals, which aren't counted, often outweigh it.", "The gradient at Ir is less sure than the known error says."]}, "run_times": {"this_property": ["r²SCAN single point with electric field gradients (9 atoms, 2,112 k-points): 4.4 min on 4 vCPUs (Intel Xeon).", "r²SCAN single point with electric field gradients on a coarser k-mesh as a check (9 atoms, 1,092 k-points): 1.8 min on 4 vCPUs (Intel Xeon).", "r²SCAN single point (9 atoms, 480 k-points): 49 s on 4 vCPUs (AMD EPYC).", "Together these used 28 vCPU-minutes."]}}